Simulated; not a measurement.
{"formula": "Al(NH3)3Cl3", "space_group": "P-1", "property": "relaxed structure and formation energy", "method": {"name": "r²SCAN+rVV10", "program": "dft", "known_error": "On molecular and organic crystals with hydrogen in our tests, none with a Hubbard U, it put 14 formation energies 0.1 eV per atom below their measured enthalpies, and made volumes 5% too small, on average. Its competing phases and elements may have used any of our builds. Put on one zero, their energies agreed within 0.13 meV per atom in nine of ten, but about one magnetic run in fifty ended in another state."}, "notes": ["A learned potential took the relaxation's first steps, and DFT finished it. No distortion of lower symmetry was looked for, except any that an order of spins or orbitals brings, so the crystal may be unstable against one.", "The hull is built from a list of measured and predicted phases of these elements, in the same method. Most of those were relaxed by a learned potential and then loosely by DFT, which in a few left the potential's cell as it was.", "The formation energy leaves out zero-point energy, which matters with so much hydrogen, and in our tests those of compounds rich in N–H bonds lay 0.06 to 0.19 eV per atom below their measured enthalpies.", "The cohesive energy is relative to free atoms, and not to free molecules.", "A label such as Al1 counts that element's sites, in the structure's order.", "The formation energy is relative to fcc Al, N₂ molecules, H₂ molecules and Cl₂ molecules.", "Our list of phases has no other structure of this formula, so none was compared.", "In a crystal of molecules, the gap in r²SCAN+rVV10 was typically 35 to 45% narrower than by G₀W₀ in our tests."], "values": {"formation_energy_eV_per_atom": -0.902, "energy_above_hull_meV_per_atom": 0, "cohesive_energy_eV_per_atom": 3.6, "band_gap_eV": 5.6, "gap_is_direct": false, "least_direct_gap_eV": 5.69, "density_g_per_cm3": 1.8, "volume_Å3_per_atom": 10.66, "magnetic_order": "none", "dimensions_of_bonding": 0, "is_polar": false, "nearest_neighbours_Å": {"N–H": 1.02, "Al–N": 1.98, "H–Cl": 2.29, "Al–Cl": 2.33}, "neighbours": {"Al1": "4 N (2 at 2.01 and 2 at 2.02 Å) and 2 Cl at 2.33 Å [AlN₄Cl₂ octahedron]", "Al2": "2 N at 1.98 Å (180° apart) and 4 Cl (2 at 2.34 and 2 at 2.37 Å) [AlN₂Cl₄ octahedron]", "N1, N2 and N3": "3 H at 1.02 Å and 1 Al at 1.98 to 2.02 Å", "H1, H2, H4, H5, H6, H8 and H9": "1 N at 1.02 Å, facing 1 Cl at 2.29 to 2.50 Å (N–H···Cl 144 to 171°)", "H3 and H7": "1 N at 1.02 Å, facing 1 Cl at 2.58 to 2.68 Å (N–H···Cl 126 to 142°)", "Cl1 and Cl3": "1 Al at 2.34 to 2.37 Å", "Cl2": "1 H at 2.29 Å (bonded to another atom) and 1 Al at 2.33 Å"}, "lowest_mixture_of_other_formulas": [{"formula": "Al(NH3)5Cl3", "space_group": "Pnma", "share_of_atoms": 0.5, "formation_energy_eV_per_atom": -0.77}, {"formula": "Al(NH3)2Cl3", "space_group": "Pnma", "share_of_atoms": 0.5, "formation_energy_eV_per_atom": -1.018, "structure_is_from": "the Materials Project"}], "energy_above_that_mixture_meV_per_atom": -8}, "measured": ["Measured on AlCl3(NH3)3 (phase not stated): formation enthalpy -283 kcal/mol (298 K).", "Measured on AlCl3(NH3)3 (phase not stated): formation enthalpy -0.767 eV/atom (298 K)."], "structure": {"cell": {"a": 5.675, "b": 6.457, "c": 9.38, "alpha": 86.32, "beta": 87.11, "gamma": 84.48}, "sites": [["Al", "1a", 0, 0, 0], ["Al", "1h", 0.5, 0.5, 0.5], ["N", "2i", 0.1777, 0.9899, 0.8076], ["N", "2i", 0.2068, 0.7503, 0.0736], ["N", "2i", 0.2721, 0.3253, 0.4243], ["H", "2i", 0.0702, 0.0417, 0.7262], ["H", "2i", 0.1105, 0.332, 0.4778], ["H", "2i", 0.1455, 0.6101, 0.0591], ["H", "2i", 0.2419, 0.8415, 0.7846], ["H", "2i", 0.2326, 0.7521, 0.1808], ["H", "2i", 0.24, 0.3594, 0.3189], ["H", "2i", 0.316, 0.0803, 0.7984], ["H", "2i", 0.3325, 0.1708, 0.4304], ["H", "2i", 0.3739, 0.7439, 0.0264], ["Cl", "2i", 0.2578, 0.8049, 0.4273], ["Cl", "2i", 0.2636, 0.2139, 0.0855], ["Cl", "2i", 0.2938, 0.4893, 0.722]], "relaxed_in": "r²SCAN+rVV10", "before_relaxation": {"source": "a guess, made by putting other elements into another crystal's structure, and relaxing or resizing it with learned potentials", "space_group": "P-1", "cell": {"a": 5.785, "b": 6.554, "c": 9.543, "alpha": 86.71, "beta": 86.87, "gamma": 85.82}, "sites": [["Al", "1a", 0, 0, 0], ["Al", "1h", 0.5, 0.5, 0.5], ["N", "2i", 0.1692, 0.9896, 0.8077], ["N", "2i", 0.2066, 0.7594, 0.0721], ["N", "2i", 0.2786, 0.3176, 0.4289], ["H", "2i", 0.0633, 0.0464, 0.7304], ["H", "2i", 0.1157, 0.3345, 0.4745], ["H", "2i", 0.1435, 0.6201, 0.0607], ["H", "2i", 0.2206, 0.8428, 0.7818], ["H", "2i", 0.2349, 0.7649, 0.1767], ["H", "2i", 0.2634, 0.3345, 0.3229], ["H", "2i", 0.3106, 0.0741, 0.7978], ["H", "2i", 0.3324, 0.1677, 0.4488], ["H", "2i", 0.3685, 0.7536, 0.0234], ["Cl", "2i", 0.2584, 0.7952, 0.4242], ["Cl", "2i", 0.2588, 0.2202, 0.0794], ["Cl", "2i", 0.2924, 0.4916, 0.7187]]}}, "notes_on_the_results": {"notes": ["The strongest bonds, judged by their lengths, form separate AlN₄H₁₂Cl₂ and AlN₂H₆Cl₄ groups, and the shortest contact between those is H–Cl at 2.29 Å. That joins two of one kind of part, and not parts of different kinds. Between atoms other than H it is N–Cl at 3.31 Å.", "The relaxed crystal is itself among the listed phases, one built by analogy with a form of InN₃H₉Cl₃.", "No moments survive from a start with parallel spins.", "The band gap is indirect, from the zone-boundary point k = (0.5, 0, 0) to Γ. The least direct gap lies at Γ. Here k is in the reciprocal axes of the conventional cell."]}, "run_times": {"relaxation_and_ground_state": ["The learned potential PET-MAD, first guess at the structure, which DFT may not use (32 atoms): 17 s on 4 vCPUs (AMD EPYC).", "r²SCAN+rVV10 single point (32 atoms, 32 k-points, spin-polarised): 17 s on 16 vCPUs (Intel Xeon).", "r²SCAN+rVV10 relaxation, 2 runs (32 atoms): 15 s (112 k-points, 2 steps) and 25 s (32 k-points, 9 steps) on 16 vCPUs (Intel Xeon).", "r²SCAN+rVV10 single point with band energies, 2 runs (32 atoms, 32 k-points): 8 s (bands at 14 k-points) and 11 s (bands at 134 k-points) on 16 vCPUs (Intel Xeon).", "Together these used 21 vCPU-minutes."]}}